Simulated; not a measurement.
{"formula": "Cr3Ir", "space_group": "Pm-3n", "property": "relaxed structure and ground state", "method": {"name": "AM05", "program": "VASP 6.6.1", "in_general": "The crystal is relaxed with density functional theory in VASP, a plane-wave PAW code, using AM05, a GGA functional, with spin. DFT starts from a learned potential's guess (PET-MAD or PET-OMat) where that lies near the starting structure, and from the starting structure too where the guess goes far. A few collinear magnetic orders are tried wherever a moment survives, and the relaxation keeps the starting symmetry unless such an order lowers it. All this is at 0 K, for perfectly ordered crystals, without zero-point energy, spin–orbit coupling, a Hubbard U or long-range dispersion forces. VASP gives the energies, forces and stresses, and our own optimiser moves the atoms and the cell, with the stress corrected for the finite cutoff."}, "values": {"volume_Å3_per_atom": 12.04, "density_g_per_cm3": 12.01, "formation_energy_eV_per_atom": -0.068, "band_gap_eV": 0.0, "magnetic_order": "none"}, "structure": {"cell": {"a": 4.584}, "sites": [["Cr", "6c", 0.25, 0, 0.5], ["Ir", "2a", 0, 0, 0]], "relaxed_in": "AM05", "starting_structure": "a measured one from the Crystallography Open Database", "before_relaxation": {"space_group": "Pm-3n", "cell": {"a": 4.685}, "sites": [["Cr", "6c", 0.25, 0, 0.5], ["Ir", "2a", 0, 0, 0]]}}, "measured": ["Measured at an unlisted temperature: a = 4.685 Å (Flükiger et al., Journal of Physics and Chemistry of Solids 32, 459, 1971; COD 1524369). The relaxed volume is 6.3% smaller."], "notes_on_the_results": {"notes": ["Relaxed Cr₃Ir: space group Pm-3n, 8 atoms in the primitive cell, 12.04 Å³ per atom, 12.01 g/cm³", "Neighbours: Cr has 10 Cr (2 at 2.29 and 8 at 2.81 Å) and 4 Ir at 2.56 Å. Ir has 12 Cr at 2.56 Å [icosahedron]. The shortest Ir–Ir distance is 3.97 Å.", "Formation energy: −0.068 eV per atom, from bcc Cr (space group Im-3m) and fcc Ir (space group Fm-3m).", "Magnetism: no moments. No lower state came from starting with parallel or opposed spins.", "Band gap (AM05): none, so it is a metal. The density of states at the Fermi level, averaged over about 0.1 eV, is 1.40 per eV per atom."]}, "run_times": {"this_calculation": ["VASP, AM05 single point, 9 runs (8 atoms): from 20 s (256 k-points, light settings) to 2.4 min (256 k-points, spin-polarised, light settings) on 16 vCPUs, summing to 11 min.", "VASP, AM05 single point, 7 runs (16 atoms, 128 k-points, spin-polarised, light settings): 2.3 to 14 min each on 32 vCPUs, summing to 38 min.", "The learned potential PET-OMat, finite-difference Hessian to precondition DFT's relaxation, 6 runs: from 7 s to 9 s (both of those: 8 atoms) on 4 vCPUs (Intel Xeon), summing to 46 s.", "VASP, AM05 relaxation, 4 runs (8 atoms, 256 k-points): from 81 s (3 steps) to 12 min (spin-polarised, 6 steps) on 16 vCPUs (AMD EPYC), summing to 26 min.", "VASP, AM05 relaxation, 2 runs (16 atoms, 175 k-points, spin-polarised): 22 min (6 steps) and 24 min (5 steps) on 32 vCPUs (Intel Xeon).", "VASP, AM05 single point with band energies (8 atoms, 500 k-points, bands at 55 k-points): 53 s on 16 vCPUs (Intel Xeon).", "Together these used 55 vCPU-hours."]}}